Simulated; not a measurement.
{"formula": "Rb5KF7", "space_group": "Cmcm", "property": "orbital make-up of the electronic states", "method": {"name": "r²SCAN, with Löwdin's projections of the states", "program": "our DFT code", "known_error": "In our tests on 61 crystals, our DFT code and VASP agreed within 0.05 eV on a centre and 1 point on a share nine times in ten, but another choice of orbitals often changes a share by 10 to 60% of itself, and typically moves a centre by 0.1 eV, or by 0.3 for an early metal's d and 0.7 for a metal's p."}, "notes": ["Our DFT code projects the states on free atoms' orbitals, made orthogonal by Löwdin's method, and our own script averages over energy, so counts and shares are approximate.", "A shell's centre is the mean energy of the middle 80% of its filled states, over all its element's atoms, and its marks are the means around their 10% and 90% points. Its count includes its share of the bonds, so a formally empty shell has one too.", "What a shell has below the lowest energy that is counted, as in the 2s bands of N, O and F, is left out, so its count can be short.", "Energies are from the valence-band top, and states are counted down to −12 eV, or −17 for Rb 4p and K 3p. A shell may have gaps between its marks, so its centre is a mean and needn't be a level. Weight in a distant band can pull a mark far out, and the centre too.", "The shares of the highest filled and the lowest empty state are means over any states that are degenerate with them. Those within 0.3 eV can differ, since a flatter band nearby can outweigh that state.", "The rest of the states lies in shells that aren't named, such as most elements' outer s, or in no orbital, as between the atoms. Most metals' empty p shells aren't projected on, so their neighbours' counts and shares take in part of that weight.", "These states are calculated without spin–orbit coupling, which would split Rb 4p.", "The remaining notes are on the crystal's structure and ground state.", "Where the moments lie on non-metals, the gap in r²SCAN can be far narrower than a hybrid functional's.", "r²SCAN can choose the wrong magnetic order, or give one to a crystal that really has none."], "caution": "The crystal's structure or ground state is in some doubt; see the notes after the results.", "structure": {"cell": {"a": 3.99, "b": 13.438, "c": 21.396}, "sites": [["Rb", "4a", 0, 0, 0], ["Rb", "8f", 0, 0.273, 0.0795], ["Rb", "8f", 0, 0.4691, 0.6554], ["K", "4c", 0, 0.805, 0.25], ["F", "4c", 0, 0.4131, 0.25], ["F", "8f", 0, 0.0966, 0.6135], ["F", "8f", 0, 0.1733, 0.2038], ["F", "8f", 0, 0.3633, 0.5401]], "relaxed_in": "r²SCAN", "starting_structure": "a calculated one from the Alexandria database"}, "values": {"filled_shells": {"Rb 4p": {"electrons_per_atom": 6.0, "centre_eV": -7.73, "lower_mark_eV": -8.0, "upper_mark_eV": -7.5}, "K 3p": {"electrons_per_atom": 6.0, "centre_eV": -10.07, "lower_mark_eV": -10.2, "upper_mark_eV": -10.0}, "F 2p": {"electrons_per_atom": 5.7, "centre_eV": -0.92, "lower_mark_eV": -3.0, "upper_mark_eV": -0.2}}, "shares_within_0.3_eV_of_the_valence_band_top_percent": {"F 2p": 96, "the rest": 4}, "shares_within_0.3_eV_of_the_conduction_band_bottom_percent": {"F 2p": 96, "the rest": 4}, "shares_of_the_highest_filled_state_percent": {"F 2p": 97, "the rest": 3}, "shares_of_the_lowest_empty_state_percent": {"F 2p": 95, "the rest": 5}, "other_spins_edge_below_the_valence_band_top_eV": 0.01, "other_spins_edge_above_the_conduction_band_bottom_eV": 5.21, "top_and_bottom_have_opposite_spins": false}, "ground_state": {"method": "r²SCAN", "program": "our DFT code", "energy_above_hull_meV_per_atom": 44, "magnetic_order": "ferromagnetic", "kind_of_order_is_decided_in_this_method": false}, "notes_on_the_results": {"notes": ["The highest energy at which Rb 4p holds most of the states is −7.39 eV, and the next band begins 2.30 eV above that. The highest energy at which K 3p holds most of the states is −9.94 eV, and the next band begins 1.70 eV above that.", "The remaining notes are on the crystal's structure and ground state.", "The magnetic order is undecided, since the lowest states are too close to rank with confidence."]}, "run_times": {"this_property": ["Our DFT code, r²SCAN single point with density of states (26 atoms, 192 k-points, 675-point k-mesh for the density of states, spin-polarised): 4.3 min on 16 vCPUs (Intel Xeon)."]}}